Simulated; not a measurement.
{"formula": "Ca2AuIn8", "space_group": "P4/mmm", "property": "relaxed structure and formation energy", "method": {"name": "r²SCAN", "program": "dft", "known_error": "On alloys and other crystals with few anions or none in our tests, it missed measured formation enthalpies by 0.05 eV per atom and volumes by 1.5% on average. Its competing phases and elements may have used any of our builds. Put on one zero, their energies agreed within 0.13 meV per atom in nine of ten, but about one magnetic run in fifty ended in another state."}, "notes": ["A learned potential took the relaxation's first steps, and DFT finished it. No distortion of lower symmetry was looked for, except any that an order of spins or orbitals brings, so the crystal may be unstable against one.", "The values with spin–orbit coupling rest on a further run, with no atom moved. All the others leave it out.", "The hull is built from a list of measured and predicted phases of these elements, in the same method. Most of those were relaxed by a learned potential and then loosely by DFT, which in a few left the potential's cell as it was.", "In our tests the cohesive energies of 22 transition metals missed by 0.4 eV per atom on average, and a compound carries its elements' errors in proportion.", "The states at the Fermi level are averaged over about 0.1 eV.", "A label such as In1 counts that element's sites, in the structure's order.", "The formation energy is relative to fcc Ca, fcc Au and tetragonal In.", "Our list of phases has no other structure of this formula, so none was compared."], "values": {"formation_energy_eV_per_atom": -0.374, "energy_above_hull_meV_per_atom": 35, "cohesive_energy_eV_per_atom": 2.81, "band_gap_eV": 0.0, "states_at_fermi_level_per_eV_per_atom": 0.41, "unenhanced_sommerfeld_coefficient_mJ_per_K2_per_mol_of_atoms": 0.96, "density_g_per_cm3": 7.17, "volume_Å3_per_atom": 25.18, "magnetic_order": "none", "formation_energy_with_spin_orbit_eV_per_atom": -0.38, "band_gap_with_spin_orbit_eV": 0.0, "states_at_fermi_level_with_spin_orbit_per_eV_per_atom": 0.42, "dimensions_of_bonding": 3, "is_polar": false, "nearest_neighbours_Å": {"Au–In": 2.87, "In–In": 3.17, "Ca–In": 3.26}, "neighbours": {"Ca": "12 In (4 at 3.26, 4 at 3.30 and 4 at 3.38 Å)", "Au": "8 In at 2.87 Å [cube]", "In1": "4 Ca at 3.30 Å and 8 In (4 at 3.35 and 4 at 3.37 Å) [cuboctahedron]", "In2": "8 In (4 at 3.21 and 4 at 3.35 Å) and 4 Ca at 3.38 Å [cuboctahedron]", "In3": "2 Au at 2.87 Å (113° apart), 7 In (1 at 3.17, 2 at 3.21 and 4 at 3.37 Å) and 2 Ca at 3.26 Å"}, "shortest_distances_of_other_pairs_Å": {"Ca–Au": 3.81}, "lowest_mixture_of_other_formulas": [{"formula": "CaIn2", "space_group": "P6_3/mmc", "share_of_atoms": 0.545, "formation_energy_eV_per_atom": -0.594, "structure_is_from": "the Materials Project"}, {"formula": "AuIn2", "space_group": "Fm-3m", "share_of_atoms": 0.273, "formation_energy_eV_per_atom": -0.312, "structure_is_from": "the Materials Project"}, {"formula": "In", "share_of_atoms": 0.182}], "energy_above_that_mixture_meV_per_atom": 35}, "structure": {"cell": {"a": 4.772, "c": 12.163}, "sites": [["Ca", "2g", 0, 0, 0.3129], ["Au", "1a", 0, 0, 0], ["In", "2e", 0, 0.5, 0.5], ["In", "2h", 0.5, 0.5, 0.3069], ["In", "4i", 0, 0.5, 0.1304]], "relaxed_in": "r²SCAN", "before_relaxation": {"source": "a calculated one from the Alexandria database", "space_group": "P4/mmm", "cell": {"a": 4.862, "c": 12.083}, "sites": [["Ca", "2g", 0, 0, 0.3127], ["Au", "1a", 0, 0, 0], ["In", "2e", 0, 0.5, 0.5], ["In", "2h", 0.5, 0.5, 0.3046], ["In", "4i", 0, 0.5, 0.1313]]}}, "notes_on_the_results": {"notes": ["The relaxed crystal is itself among the listed phases, one from Alexandria.", "No lower state came from starting with parallel or opposed spins."]}, "run_times": {"relaxation_and_ground_state": ["The learned potential PET-MAD, first guess at the structure, which DFT may not use (11 atoms): 12 s on 4 vCPUs (Intel Xeon).", "r²SCAN single point, 8 runs (11 atoms): from 9 s (128 k-points, light settings) to 30 s (128 k-points, spin-polarised, light settings) on 4 vCPUs, summing to 2.5 min.", "r²SCAN single point, 2 runs (22 atoms, 64 k-points, spin-polarised, light settings): 13 to 20 s each on 16 vCPUs (AMD EPYC).", "r²SCAN relaxation (11 atoms, 128 k-points, 5 steps): 9 s on 16 vCPUs (AMD EPYC).", "r²SCAN single point with band energies (11 atoms, 192 k-points, bands at 104 k-points): 11 s on 16 vCPUs (AMD EPYC).", "r²SCAN single point with density of states (11 atoms, 72 k-points, 576-point k-mesh for the density of states): 20 s on 4 vCPUs (AMD EPYC).", "r²SCAN+SOC single point with density of states (11 atoms, 72 k-points, 576-point k-mesh for the density of states): 22 s on 16 vCPUs (AMD EPYC).", "Together these used 32 vCPU-minutes."]}}